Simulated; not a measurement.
{"property": "migration barrier, by several methods", "host": "HfZrO4", "host_structure": "ordered ferroelectric", "defect": "interstitial Mg", "charge": 2, "unpaired_electrons": 0, "definition": "The highest point of the lowest path that was found on which the guest can travel without end in at least one direction, counted from the defect's lowest form (a form is a relaxed local minimum), at a fixed charge and spin. As for diffusion in equilibrium, the path needn't pass through that form, though a guest that starts there has to get out of it first. The guest may take a host atom's site while that atom stays beside it (within 3.3 Å for the lowest form, unless the path has a lower one, and about 4.7 Å on the way, or 0.3 Å more in the larger cell). It leaves out the energy to form the defect, and any trapping at others. That path is r²SCAN's, for travel along [1 0 0]. Only this charge was tried. It needn't be the stable one at a given Fermi level.", "in_every_method": "The structures are r²SCAN's, in fixed supercells on the host's r²SCAN lattice, and the other methods' values are at those. A method shares the doubts of those that it builds on. There is no zero-point, thermal or spin–orbit term, and the two functionals have no added dispersion term. The values are for supercells with no spin polarisation, and a state with opposite moments on two parts of the defect can be lower. A charged cell has a uniform background, and no correction, which would nearly cancel in a barrier.", "check_against_measurements": "The only measured barriers of interstitials in oxides were of H, Li and He in TiO₂, SnO₂ and In₂O₃. The methods agreed far better with each other than with those. The search can miss a lower form or path, which no later method would mend, and a measured barrier can include trapping or be along a harder direction.", "methods": [{"method": "r²SCAN", "program": "dft", "how": "Plane-wave PAW DFT, on the host's r²SCAN lattice, with the supercell fixed and all atoms free. Forms were relaxed from many starts and joined by climbing-image elastic bands, in r²SCAN at 420 eV, in 96 sites with one mean-value k-point. The search then went on from its low forms and hops in 240 sites with the Γ point. In all it took 108 relaxations and 71 bands in r²SCAN. r²SCAN's barrier is from single points on the deciding structures, at 520 eV with one mean-value k-point. Those runs were made earlier, and aren't among the times below.", "known_error": "It missed 5 measured barriers in oxides by 0.42 eV on average (at worst 1.16 too low).", "barrier_eV": 2.37}, {"method": "HSE06", "program": "dft", "how": "r²SCAN's value, plus the change from r²SCAN to HSE06 in self-consistent single points, in 96 sites at 520 eV with one mean-value k-point.", "known_error": "It missed 5 measured barriers in oxides by 0.44 eV on average (at worst 1.17 too low).", "barrier_eV": 2.45}, {"method": "RPA+ on r²SCAN's orbitals", "program": "dft", "how": "r²SCAN's value, plus the change from r²SCAN to exact exchange with random-phase correlation and a local short-range correction, evaluated once on r²SCAN's orbitals. That is for the whole cell of 96 sites at 500 eV, without the cores' correlation, at the one k-point (½, ½, 0).", "known_error": "It missed 5 measured barriers in oxides by 0.47 eV on average (at worst 1.16 too low). Another k-point moved its change by up to 0.24 eV in a test with a small gap, and by 0.03 or less in four others.", "barrier_eV": 2.33, "each_run_with_its_scf": ["42.1 minutes on 32 vCPUs, with 34 GiB", "44.2 minutes on 32 vCPUs, with 33 GiB"]}, {"method": "RPA+ on HSE06's orbitals", "program": "dft", "how": "HSE06's value, plus the change from HSE06 to exact exchange with random-phase correlation and a local short-range correction, evaluated once on HSE06's orbitals. That is for the whole cell of 96 sites at 500 eV, without the cores' correlation, at the one k-point (½, ½, 0).", "known_error": "It missed 5 measured barriers in oxides by 0.47 eV on average (at worst 1.16 too low). Other k-points moved its change by up to 0.05 eV in five hops in Si and Ge.", "barrier_eV": 2.36, "each_run_with_its_scf": ["69.6 minutes on 60 vCPUs, with 48 GiB", "70.6 minutes on 60 vCPUs, with 48 GiB"]}, {"method": "CCSD(T) embedded in RPA+", "program": "dft", "how": "The value in RPA+ on HSE06's orbitals, plus the change when coupled cluster with singles, doubles and perturbative triples replaces it for 64 electrons on and around 1 Mg and 7 O, in the same cell and at the same k-point. It keeps about 8 to 11 virtual natural orbitals for each occupied one, with an MP2 correction for more. The rest of the crystal stays in RPA+.", "known_error": "It missed 5 measured barriers in oxides by 0.46 eV on average (at worst 1.13 too low). A larger region or more virtual orbitals moved it by up to 0.03 eV in five simple closed-shell hops.", "barrier_eV": 2.39, "each_run_with_its_scf_and_rpa": ["115.9 minutes on 60 vCPUs, with 50 GiB", "139.7 minutes on 60 vCPUs, with 51 GiB"]}], "warnings_in_those_runs": {"correlation_precision": "With these settings, the correlated method runs partly below double precision."}, "structures": {"about": "r²SCAN's places in the smaller cell, in Å, of the atoms near the change, at the minimum and then at the saddle, where like atoms are paired by nearness. The saddle needn't lie beside the minimum, so the arrows needn't show a single hop, and an atom's periodic image may be nearer to the guest than the place that is shown. A star marks CCSD(T)'s region.", "unit_cell_ang": [[5.079, 0.0, 0.0], [0.0, 5.051, 0.0], [-0.016, 0.0, 5.266]], "supercell_ang": [[0.032, 0.0, -10.531], [0.016, -10.103, -5.266], [-10.141, 0.0, -5.266]], "atoms": ["Mg* 0.00 0.00 0.00 → 1.30 -0.40 1.17", "O* 1.45 -1.40 0.09 → 1.88 -1.58 -0.07", "O* 1.59 -0.80 2.88 → 1.96 -0.88 2.80", "O* 0.99 1.24 1.16 → 0.81 1.36 1.06", "O* -1.02 -0.91 -1.31 → -0.88 -0.74 -1.25", "O* -1.46 1.22 0.58 → -1.62 1.27 0.72", "O* -0.84 -1.35 1.34 → -0.51 -1.29 1.36", "O* 0.93 1.24 -1.37 → 1.08 1.58 -1.74", "Hf -0.21 0.24 2.61 → -0.64 0.49 2.45", "O 3.61 1.30 0.66 → 3.41 1.11 0.63", "Zr 2.64 0.08 -0.70 → 2.56 0.17 -1.10", "Zr 2.28 -2.44 1.93 → 2.44 -2.70 1.97", "Hf -0.25 -2.66 -0.42 → -0.19 -2.47 -0.44", "Hf -0.19 2.73 -0.37 → -0.25 2.59 -0.37", "O -1.47 1.57 -2.00 → -1.49 1.64 -1.93", "Zr -2.84 0.26 -0.77 → -2.79 0.25 -0.76", "Hf -0.17 0.21 -3.02 → -0.24 0.27 -3.01", "O 1.06 1.53 3.73 → 0.90 1.49 3.55", "O 1.69 -0.80 -2.50 → 1.62 -0.78 -2.63", "O 3.96 -1.31 1.19 → 4.24 -1.55 1.38", "Zr 2.32 2.60 1.97 → 2.28 2.62 1.94"]}, "run_times": ["r²SCAN single point, in the DFT code, 2 runs (97 atoms): 14 to 15 s each on 16 vCPUs (AMD EPYC).", "HSE06 single point, in the DFT code, 2 runs (97 atoms): 66 s each on 16 vCPUs (AMD EPYC).", "RPA+ single point on r²SCAN's orbitals, in the DFT code, 2 runs (97 atoms): 2,527 to 2,657 s each on 32 vCPUs (AMD EPYC).", "RPA+ single point on HSE06's orbitals, in the DFT code, 2 runs (97 atoms): 4,177 to 4,236 s each on 60 vCPUs (Intel Xeon).", "CCSD(T) within RPA+ single point on HSE06's orbitals, in the DFT code, 2 runs (97 atoms): 6,955 to 8,384 s each on 60 vCPUs (Intel Xeon)."]}